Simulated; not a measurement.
{"formula": "Ba4TiRu3O12", "space_group": "R-3m", "property": "surface energy and band edges", "of": {"face": "(0 1 -1 2)", "terminations": ["BaO2, with O at 0.13 Å beneath it as cut", "BaO, with BaO at 0.80 Å beneath it as cut"]}, "method": {"name": "r²SCAN on a slab, with HSE06 for the band edges that are marked so", "program": "dft", "known_error": "Magnets with a gap are untested, and on ten faces of other crystals ionisation energies were on average 0.8 eV too low in r²SCAN and 0.4 eV off in HSE06, and up to 1.7 and 1.1 too low."}, "notes": ["The slab was started in the crystal's magnetic order, and no other was tried at the face.", "The band edges given are the crystal's own.", "The surface stress is rough: in our test on one face of a metal, it went from 0.8 to 1.9 N/m with the mesh and the thickness.", "The moments are sizes, for each element's outermost atoms, however deep those lie. Each is within a sphere whose radius is about 0.4 of its atom's shortest bond, so a change in that bond at the face changes the value by that alone.", "The cut breaks 27.8 Ba–O (2.82 to 3.01 Å), 1.7 Ru–O (2.00 Å) and 1.7 Ti–O (1.98 Å) bonds per nm², for the two new faces together.", "The slab's two sides differ, so its energy and stress are their means, and any pair of numbers is in the order of the terminations.", "The slab's atoms weren't shaken in DFT, so any distortion that orders the orbitals at the face may have been missed. In our tests with a U on six faces whose ions have a choice of orbitals, shaking lowered two surface energies, by 12 and 23%.", "The slab is bare and stoichiometric. A learned potential (PET-OMat) chose its cut and starting positions, from which r²SCAN relaxed it, with its middle held. A reconstruction may have been missed.", "The remaining notes are on the crystal's structure and ground state.", "r²SCAN can choose the wrong magnetic order, or give one to a crystal that really has none."], "caution": "Some of these results are doubtful; see the notes after them.", "values": {"mean_surface_energy_J_per_m2": 0.92, "ionisation_energy_eV": [3.89, 2.31], "electron_affinity_eV": [3.56, 1.98], "ionisation_energy_hse06_eV": [5.05, 2.87], "electron_affinity_hse06_eV": [3.71, 1.53], "work_function_eV": [3.71, 2.14], "mean_tensile_surface_stress_averaged_over_directions_N_per_m": 0.9, "outer_atoms_move_out_from_slab_middle_A": [{"Ba": -0.1, "O": -0.11}, {"Ba": -0.2, "O": -0.1}], "moment_within_spheres_of_topmost_atoms_μB": [{"Ru": 0.72}, {"Ru": 1.2}], "their_moment_within_spheres_in_the_crystal_μB": [{"Ru": 1.08}, {"Ru": 1.08}]}, "structure": {"cell": {"a": 5.729, "c": 28.514}, "sites": [["Ba", "6c", 0, 0, 0.1262], ["Ba", "6c", 0, 0, 0.289], ["Ti", "3a", 0, 0, 0], ["Ru", "3b", 0, 0, 0.5], ["Ru", "6c", 0, 0, 0.4109], ["O", "18h", 0.1556, 0.8444, 0.4547], ["O", "18h", 0.1645, 0.8355, 0.0391]], "relaxed_in": "r²SCAN", "starting_structure": "a guess, made by putting other elements into another crystal's structure, and relaxing or resizing it with learned potentials", "slab": {"atoms": 100, "thickness_A": 23.4, "surface_cell": {"a": 5.73, "b": 10.06, "gamma": 90.0}}}, "ground_state": {"method": "r²SCAN", "program": "dft", "energy_above_hull_meV_per_atom": 3, "magnetic_order": "antiferromagnetic"}, "notes_on_the_results": {"notes": ["Those differ slightly, which adds to the error of any difference between the runs, and can by itself fail a check.", "The slab has next to no gap. That may be because its faces have states of their own or charge passes between them, but also because its d or f electrons have filled other orbitals than in the crystal, so all its values are doubtful.", "HSE06 was run on a mesh that is coarse for a slab with no gap, so its band edges are less sure.", "Another cut of this face gives 1.0 J/m².", "The remaining notes are on the crystal's structure and ground state.", "Without a U, the gap in r²SCAN of a compound with moments on an open d shell can be several times too narrow.", "The ground state leaves out spin–orbit coupling, which is strong on Ru, and can change or remove the moments, and with them the order and any gap."]}, "run_times": {"this_property": ["The learned potential PET-OMat, first guess at the structure, which DFT may not use (20 atoms): 19 s on 4 vCPUs (AMD EPYC).", "The learned potential PET-OMat, screening and relaxations of candidate slabs, 4 runs: from 75 s (at most 96 atoms, 1 face) to 18 min (at most 200 atoms, 6 faces) on 16 vCPUs (AMD EPYC), summing to 25 min.", "r²SCAN single point, 23 runs (spin-polarised): from 33 s (40 atoms, 16 k-points, cell with vacuum) to 20 min (100 atoms, 60 k-points, cell with vacuum) on 16 vCPUs, summing to 1.7 h.", "r²SCAN single point, 2 runs (20 atoms, spin-polarised): 55 s (100 k-points) and 96 s (105 k-points) on 4 vCPUs (AMD EPYC).", "r²SCAN single point, 2 runs (60 k-points, spin-polarised, cell with vacuum): 7.1 min (100 atoms) and 12 min (120 atoms) on 32 vCPUs (AMD EPYC).", "r²SCAN relaxation in a fixed cell, 13 runs (spin-polarised, cell with vacuum): from 77 s (40 atoms, 49 k-points, 5 steps) to 18 min (120 atoms, 28 k-points, 6 steps) on 16 vCPUs (AMD EPYC), summing to 89 min.", "r²SCAN single point with band energies, 3 runs (100 atoms, bands at 18 k-points, spin-polarised, cell with vacuum): from 5.9 min (15 k-points) to 25 min (60 k-points) on 16 vCPUs (AMD EPYC), summing to 45 min.", "r²SCAN single point with band energies, 2 runs (20 atoms, bands at 1 k-point, spin-polarised): 17 s (32 k-points) and 24 s (64 k-points) on 4 vCPUs (AMD EPYC).", "HSE06 single point with band energies (20 atoms, 32 k-points, bands at 2 k-points, spin-polarised): 84 s on 16 vCPUs (AMD EPYC).", "HSE06 single point, 4 runs (spin-polarised, cell with vacuum): from 13 min (60 atoms, 6 k-points) to 18 min (60 atoms, 8 k-points) on 16 vCPUs (AMD EPYC), summing to 63 min.", "HSE06 single point (80 atoms, 12 k-points, spin-polarised, cell with vacuum): 20 min on 32 vCPUs (AMD EPYC).", "r²SCAN relaxation in a fixed cell (40 atoms, 16 k-points, spin-polarised, cell with vacuum, 10 steps): 7.2 min on 16 vCPUs (AMD EPYC).", "Together these used 109 vCPU-hours.", "These runs were for 5 cuts of its faces together."]}}